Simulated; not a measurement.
{"formula": "Ag4TeO5", "space_group": "C2/c", "property": "band gap", "method": {"name": "HSE06, without phonons or spin–orbit coupling, but for the values that name the coupling", "program": "dft", "known_error": "In our tests on 80 compounds of Cu or Ag, HSE06 missed the measured gap by 0.35 eV on average, and was usually too narrow."}, "notes": ["The change that spin–orbit coupling makes to the gap is from HSE06 made self-consistent with it.", "Coordinates of k are in the reciprocal axes of the conventional cell."], "caution": "The crystal's structure or ground state is in some doubt; see the notes after the results.", "values": {"band_gap_eV": 1.0, "gap_type": "direct", "valence_top_at": "Γ", "conduction_bottom_at": "Γ", "least_direct_gap_eV": 1.0, "band_gap_with_spin_orbit_eV": 0.99, "least_direct_gap_with_spin_orbit_eV": 0.99}, "structure": {"cell": {"a": 16.045, "b": 6.242, "c": 11.338, "beta": 105.26}, "sites": [["Ag", "4c", 0.25, 0.25, 0], ["Ag", "4e", 0, 0.0795, 0.25], ["Ag", "8f", 0.0625, 0.2319, 0.0284], ["Ag", "8f", 0.0914, 0.3669, 0.754], ["Ag", "8f", 0.2017, 0.1, 0.2306], ["Te", "8f", 0.1499, 0.2761, 0.4947], ["O", "8f", 0.0581, 0.4355, 0.3926], ["O", "8f", 0.0884, 0.1491, 0.6004], ["O", "8f", 0.124, 0.0316, 0.3888], ["O", "8f", 0.1813, 0.4819, 0.1028], ["O", "8f", 0.2392, 0.37, 0.4065]], "relaxed_in": "r²SCAN", "starting_structure": "a calculated one from the Materials Project"}, "ground_state": {"method": "r²SCAN", "program": "dft", "energy_above_hull_meV_per_atom": 10, "band_gap_eV": 0.24, "band_gap_with_spin_orbit_eV": 0.24, "magnetic_order": "none"}, "notes_on_the_results": {"notes": ["The valence bands are as high at a point near k = (0, 0.4, 0), to within 0.01 eV.", "The coupling changes the ground state's gap, and its direct gaps on average, by so little that the bands are taken not to be inverted by it.", "The remaining notes are on the crystal's structure and ground state.", "The ground state's band edges weren't searched for again with spin–orbit coupling, so its gap with that may be too wide."]}, "run_times": {"this_property": ["HSE06 single point with band energies, 2 runs (40 atoms): 70 s (24 k-points, bands at 2 k-points) and 77 s (30 k-points, bands at 1 k-point) on 32 vCPUs (AMD EPYC).", "HSE06 single point with band energies (40 atoms, 9 k-points, bands at 2 k-points): 1.7 min on 16 vCPUs (AMD EPYC).", "HSE06+SOC single point with band energies, 2 runs (40 atoms, 24 k-points): 15 min (bands at 1 k-point) and 17 min (bands at 5 k-points) on 16 vCPUs (AMD EPYC).", "Together these used 10 vCPU-hours."]}}